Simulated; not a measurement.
{"formula": "FrGdPo2", "space_group": "R-3m", "property": "magnetic ground state among collinear orders", "method": {"name": "r²SCAN+rVV10", "program": "dft", "known_error": "On compounds whose moments are Gd's in our tests, it told rightly whether a magnet has a net moment or is an antiferromagnet in 74 of 88, and gave a net moment to 14 of the 68 antiferromagnets."}, "notes": ["The moments are spins alone, and a site's is that within a sphere whose radius is about 0.4 of its atom's shortest bond.", "The values with spin–orbit coupling rest on a further run, with no atom moved and the spins started along c. All the others leave it out.", "Nearly all the compounds of Fr and Po from which the hull is built are copies of like elements' compounds, so a missing competing phase is likelier than usual.", "Without spin–orbit coupling, the gap in r²SCAN+rVV10 of a compound of Pb, Bi or Po can be far wider than the real one, as it is in PbTe and Bi₂Te₃.", "With spin–orbit coupling a gap in r²SCAN+rVV10 is usually too narrow, so it needn't be nearer the real one than the gap without.", "The nearest spins form triangles, whose three spins can't all be opposed. So a non-collinear order, which this search leaves out, may be lower."], "caution": "Some of these results are doubtful; see the notes after them.", "values": {"magnetic_order": "antiferromagnetic", "kind_of_order_is_decided_in_this_method": true, "net_moment_μB_per_formula_unit": 0.0, "site_moments_μB": {"Gd": [7.05, -7.05]}, "with_spin_orbit": {"sizes_of_spin_moments_μB": {"Gd": 7.02}}, "without_it_on_the_same_k_points": {"sizes_of_spin_moments_μB": {"Gd": 7.05}}, "list_of_orders": [{"order": "the ground state's order (spins opposed in 2/3 of the Gd–Gd pairs at 4.65 Å and 1/3 at 9.58 Å)", "energy_meV_per_magnetic_atom": -1.5}, {"order": "spins opposed in 2/3 of the Gd–Gd pairs at 4.65 Å and 2/3 at 9.58 Å", "energy_meV_per_magnetic_atom": -1.4}, {"order": "spins opposed in none of the Gd–Gd pairs at 4.65 Å and all at 9.58 Å", "energy_meV_per_magnetic_atom": -0.3}, {"order": "parallel spins", "energy_meV_per_magnetic_atom": 0}]}, "structure": {"cell": {"a": 4.643, "c": 27.634}, "sites": [["Fr", "3a", 0, 0, 0], ["Gd", "3b", 0, 0, 0.5], ["Po", "6c", 0, 0, 0.2305]], "relaxed_in": "r²SCAN+rVV10", "starting_structure": "a guess, made by putting other elements into another crystal's structure, with its cell estimated from like compounds, by learned potentials and a fit to DFT's volumes"}, "ground_state": {"method": "r²SCAN+rVV10", "program": "dft", "energy_above_hull_meV_per_atom": 0}, "notes_on_the_results": {"notes": ["By their coarse meshes of k-points, the list's energies can be several meV off.", "Spins are opposed in 2/3 of the Gd–Gd pairs at 4.64 Å. The spins form alternating (101) layers, 4.0 Å apart.", "This is the lowest state found from four collinear starts. The list's distances and energies, per Gd, are from rougher runs with fewer k-points, on the structure relaxed from parallel spins. With the two compared states relaxed and with the full k-points, this state lies 1.3 meV per Gd below parallel spins."]}}